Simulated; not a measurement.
{"formula": "Li2TlPSe4", "space_group": "I-42m", "property": "electric field gradients and quadrupole couplings", "method": {"name": "r²SCAN+rVV10", "program": "dft", "known_error": "In our tests on 74 crystals, 83 quadrupole couplings of various elements lay typically 10% from the measured ones, and within 25% four times in five, though small ones can be far off."}, "notes": ["The gradients are for atoms at rest. Vzz is the tensor's principal value of largest size. A coupling is the size of eQVzz/h, for the isotope's tabulated quadrupole moment Q (Stone, IAEA, INDC(NDS)-0833, 2021).", "Spin–orbit coupling is left out, which can move the gradients at and beside Tl. In our tests it moved some heavy elements' by next to nothing, and Bi's in Bi₂Se₃ by over half.", "We haven't compared a gradient at Tl with measurement, so the known error doesn't cover it.", "The remaining notes are on the crystal's structure and ground state.", "The gap in r²SCAN+rVV10 is typically 20 to 30% too narrow, by our tests."], "values": {"sites": {"Li": {"Vzz_1e21_V_per_m2": 0.128, "asymmetry": 0.0, "Vzz_axis": "along c", "isotope": "7Li", "quadrupole_coupling_size_MHz": 0.124, "highest_NQR_line_MHz": 0.062}, "Tl": {"Vzz_1e21_V_per_m2": 1.31, "asymmetry": 0.0}, "P": {"Vzz_1e21_V_per_m2": -0.36, "asymmetry": 0.0}, "Se": {"Vzz_1e21_V_per_m2": 46.7, "asymmetry": 0.05}}}, "structure": {"cell": {"a": 6.859, "c": 8.232}, "sites": [["Li", "4d", 0, 0.5, 0.25], ["Tl", "2a", 0, 0, 0], ["P", "2b", 0, 0, 0.5], ["Se", "8i", 0.1898, 0.1898, 0.3504]], "relaxed_in": "r²SCAN+rVV10", "starting_structure": "a calculated one from the Alexandria database"}, "ground_state": {"method": "r²SCAN+rVV10", "program": "dft", "energy_above_hull_meV_per_atom": 6, "magnetic_order": "none"}, "run_times": {"this_property": ["r²SCAN+rVV10 single point with electric field gradients (8 atoms, 192 k-points): 19 s on 4 vCPUs (Intel Xeon)."]}}